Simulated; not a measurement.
{"formula": "Y5Fe2Te2", "space_group": "Cmcm", "property": "surface energy and work function", "of": {"face": "(0 2 1)", "termination": "Y, with Y at 0.67 Å and YTe at 1.06 Å beneath it as cut"}, "method": {"name": "r²SCAN+rVV10 on a slab", "program": "dft", "known_error": "In our r²SCAN tests on four faces of Fe and Ni, work functions were 0.25 to 1.0 eV too low, and Fe's mean surface energy matched measurement; other magnets' are untested."}, "notes": ["The slab was started in the crystal's magnetic order, and no other was tried at the face.", "The surface stress is rough: in our test on one face of a metal, it went from 0.8 to 1.9 N/m with the mesh and the thickness.", "The moments are sizes, for each element's outermost atoms, however deep those lie. Each is within a sphere whose radius is about 0.4 of its atom's shortest bond, so a change in that bond at the face changes the value by that alone.", "The cut breaks 14.8 Y–Te (3.17 to 3.30 Å), 11.9 Y–Y (3.54 Å) and 3.0 Y–Fe (3.30 Å) bonds per nm², for the two new faces together.", "The slab is bare and stoichiometric. A learned potential (PET-OMat) chose its cut and starting positions, from which r²SCAN+rVV10 relaxed it. A reconstruction may have been missed, and no other thickness was tried.", "The values leave out spin–orbit coupling.", "The remaining notes are on the crystal's structure and ground state.", "r²SCAN+rVV10 can give a metal moments that are too large, or that the real one lacks, and can choose the wrong order."], "structure": {"cell": {"a": 3.993, "b": 15.124, "c": 15.11}, "sites": [["Y", "4c", 0, 0.1065, 0.25], ["Y", "8f", 0, 0.2447, 0.6259], ["Y", "8f", 0, 0.4644, 0.1199], ["Fe", "4c", 0, 0.3248, 0.25], ["Fe", "4c", 0, 0.9056, 0.25], ["Te", "8f", 0, 0.1178, 0.0386]], "relaxed_in": "r²SCAN+rVV10", "starting_structure": "a measured one from the Crystallography Open Database", "slab": {"atoms": 72, "thickness_A": 13.5, "surface_cell": {"a": 3.99, "b": 33.79, "gamma": 90.0}}}, "values": {"surface_energy_J_per_m2": 0.96, "work_function_eV": 2.87, "tensile_surface_stress_averaged_over_directions_N_per_m": 0.8, "outer_atoms_move_out_from_slab_middle_A": {"Y": -0.18}, "moment_within_spheres_of_topmost_atoms_μB": {"Fe": 2.26}, "their_moment_within_spheres_in_the_crystal_μB": {"Fe": 2.3}}, "ground_state": {"method": "r²SCAN+rVV10", "program": "dft", "energy_above_hull_meV_per_atom": 22, "magnetic_order": "antiferromagnetic"}, "run_times": {"this_property": ["The learned potential PET-OMat, first guess at the structure, which DFT may not use (36 atoms): 10 s on 4 vCPUs (AMD EPYC).", "The learned potential PET-OMat, screening and relaxations of candidate slabs, 3 runs (at most 96 atoms): from 53 s (1 face) to 84 s (4 faces) on 16 vCPUs (AMD EPYC), summing to 3.2 min.", "r²SCAN+rVV10 relaxation in a fixed cell, 3 runs (spin-polarised, cell with vacuum): from 1.7 min (36 atoms, 30 k-points, 6 steps) to 13 min (72 atoms, 20 k-points, 8 steps) on 16 vCPUs (AMD EPYC), summing to 17 min.", "r²SCAN+rVV10 single point, 6 runs (spin-polarised): from 2.0 min (36 atoms, 56 k-points, cell with vacuum) to 6.8 min (72 atoms, 28 k-points, cell with vacuum) on 16 vCPUs (AMD EPYC), summing to 21 min.", "Together these used 11 vCPU-hours.", "These runs were for 3 cuts of its faces together."]}}